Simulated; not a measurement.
{"formula": "Na2UO2(BO3)", "space_group": "Cmcm", "property": "dielectric response", "method": {"name": "r²SCAN+U (U = 1 eV on uranium) finite displacements for the vibrations and the Born charges, by forces and Berry phases, and HSE06 perturbation theory for the electronic permittivity, at 0 K, in its magnetic order", "program": "dft", "known_error": "In our tests of this method on magnetic insulators in which HSE06 gave a value, most of them with a U, the electronic permittivity was typically 5% from the measured one (12 crystals, whose mean errors reached 10%), and the static one typically 7% (15, many measured at room temperature, whose mean errors reached 21%)."}, "notes": ["Perturbation theory here doesn't take r²SCAN with spin, so the electronic permittivity is HSE06's, on the same structure.", "The indices and the reflectance, at normal incidence, hold well below the gap and above the vibrations, and the polarisability is by Clausius and Mossotti's relation. A single permittivity is a mean over directions, and the single index and the reflectance follow from the mean electronic permittivity. The principal indices are listed lowest first, and the birefringence is their spread.", "Tensors have x along a and y in the plane of a and b, and a Born tensor is that of the atom at its site's listed position, with a row for each direction of the field. An element's sites are numbered in the structure's order.", "The listed frequencies are harmonic, at Γ and transverse, with each degenerate set given once. Stability away from Γ wasn't calculated.", "The values leave out spin–orbit coupling.", "The remaining notes are on the crystal's structure and ground state.", "The ground state's moments on uranium are the spins alone, without the orbital moments that spin–orbit coupling brings. The real moments on uranium, and their order, may be quite different, or they may vanish.", "In our tests on UO₂, CeO₂ and CeF₃, the gap in r²SCAN+U was about 1 to 3 eV too narrow (against the measured gaps in Chen and Kaltsoyannis, J. Phys. Chem. C 126, 11426, 2022; Lukens et al., Chemical Science, 2023; and Itoh et al., Journal of Luminescence, 2009).", "With spin–orbit coupling a gap in r²SCAN+U is usually too narrow, so it needn't be nearer the real one than the gap without.", "r²SCAN+U can choose the wrong magnetic order, or give one to a crystal that really has none."], "values": {"static_permittivity": 12.7, "electronic_permittivity": 2.99, "ionic_permittivity": 9.7, "refractive_index": 1.73, "principal_refractive_indices": [1.72, 1.732, 1.736], "birefringence": 0.016, "reflectance_below_the_gap": 0.071, "electronic_polarisability_Å3_per_formula_unit": 10.9, "static_permittivity_tensor": [[7.57, 0, 0], [0, 15.4, 0], [0, 0, 15.1]], "electronic_permittivity_tensor": [[2.96, 0, 0], [0, 3.01, 0], [0, 0, 3.0]], "born_charges_e": [{"site": "Na", "mean": 1.13, "tensor": [[1.25, 0, 0], [0, 1.07, 0.02], [0, 0.01, 1.07]]}, {"site": "U", "mean": 4.86, "tensor": [[5.13, 0, 0], [0, 4.44, 0], [0, 0, 5.01]]}, {"site": "B", "mean": 2.55, "tensor": [[1.02, 0, 0], [0, 3.64, 0], [0, 0, 3.0]]}, {"site": "O1", "mean": -2.07, "tensor": [[-0.98, 0, 0], [0, -3.93, 0], [0, 0, -1.29]]}, {"site": "O2", "mean": -2.14, "tensor": [[-0.74, 0, 0], [0, -2.21, 0.35], [0, 0.27, -3.49]]}, {"site": "O3", "mean": -1.66, "tensor": [[-3.1, 0.1, 0], [0.06, -0.94, 0], [0, 0, -0.95]]}], "infrared_active_frequencies_cm-1": [46, 94, 116, 169, 180, 205, 218, 224, 255, 256, 282, 297, 303, 567, 617, 652, 714, 717, 991, 1218, 1317], "permittivity_that_each_adds": [1.92, 2.6, 0.41, 0.0, 0.55, 0.1, 0.06, 0.46, 0.45, 1.17, 0.77, 0.32, 0.02, 0.0, 0.0, 0.46, 0.03, 0.01, 0.0, 0.18, 0.18], "other_optical_frequencies_cm-1": [67, 69, 82, 84, 84, 118, 121, 122, 158, 175, 189, 189, 194, 210, 218, 249, 283, 288, 301, 305, 314, 320, 606, 634, 656, 690, 718, 1001, 1247, 1299], "highest_polar_longitudinal_frequency_cm-1": 1440}, "structure": {"cell": {"a": 9.941, "b": 6.626, "c": 6.972}, "sites": [["Na", "8e", 0.1873, 0, 0], ["U", "4c", 0, 0.356, 0.25], ["B", "4c", 0, 0.802, 0.25], ["O", "4c", 0, 0.0074, 0.25], ["O", "8f", 0, 0.3075, 0.5826], ["O", "8g", 0.1924, 0.3424, 0.25]], "relaxed_in": "r²SCAN+U (U = 1 eV on uranium)", "starting_structure": "a calculated one from the Open Quantum Materials Database"}, "ground_state": {"method": "r²SCAN+U", "program": "dft", "energy_above_hull_meV_per_atom": 0, "magnetic_order": "antiferromagnetic"}, "notes_on_the_results": {"notes": ["Of the 9.70 that the ions add to the mean permittivity, 2.60 comes from the vibration at 94 cm⁻¹ (kinetic energy 87% Na), 1.92 from that at 46 cm⁻¹ (96% Na) and 1.17 from that at 256 cm⁻¹ (89% O). The polar vibrations' mean frequency, weighted by what each adds and taken over inverse squares, is 87 cm⁻¹.", "The lowest optical vibration's kinetic energy is 96% Na, and the highest one's 73% B and 27% O.", "The structure's symmetry forbids piezoelectricity.", "For comparison, the crystal was relaxed again and calculated wholly in PBEsol, with a U of 4 eV on uranium. Its volume there is 0.4% larger. Its gap on the k-mesh is then 3.82 eV. That gives a mean electronic permittivity of 3.23 and a static one of 13.4, with the lowest vibration at 42 cm⁻¹. That relaxation, and any run in PBEsol with phonons or Berry phases, count in this record's times, but not in its values."]}, "run_times": {"this_property": ["r²SCAN+U finite-difference Γ-point phonons with their ground state (18 atoms, 60 k-points, spin-polarised): 28 min on 16 vCPUs (AMD EPYC).", "r²SCAN+U single point with Berry-phase polarisation, 22 runs (18 atoms, 5×5×5 k-mesh, spin-polarised): 43 s to 2.2 min each on 16 vCPUs (AMD EPYC), summing to 30 min.", "HSE06 single point (18 atoms, 3×3×3 k-mesh, spin-polarised): 1.7 min on 16 vCPUs (AMD EPYC).", "HSE06 DFPT permittivity and Born charges with their ground state (18 atoms, 3×3×3 k-mesh, spin-polarised): 10 min on 32 vCPUs (AMD EPYC).", "PBEsol+U single point, 5 runs (18 atoms, spin-polarised): from 16 s (36 k-points, light settings) to 69 s (180 k-points) on 4 vCPUs (AMD EPYC), summing to 2.4 min.", "PBEsol+U search for the lowest filling of the orbitals, 2 runs (18 atoms, 3×3×3 k-mesh, spin-polarised, light settings): 11 to 37 s each on 4 vCPUs (AMD EPYC).", "PBEsol+U relaxation (18 atoms, 48 k-points, spin-polarised, 7 steps): 44 s on 16 vCPUs (AMD EPYC).", "PBEsol+U single point with band energies, 2 runs (18 atoms, 180 k-points, spin-polarised): 27 s (bands at 29 k-points) and 32 s (bands at 68 k-points) on 16 vCPUs (AMD EPYC).", "PBEsol+U DFPT Γ-point phonons, permittivity and Born charges with their ground state (18 atoms, 48 k-points, spin-polarised): 14 min on 16 vCPUs (AMD EPYC).", "Together these used 26 vCPU-hours."]}}